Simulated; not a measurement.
{"material": "amorphous Al₀.₅B₀.₅O₁.₀₉N₀.₂₇ on GaN", "family": "amorphous insulators on GaN and silicon carbide", "design": {"channel": "GaN", "host": "B", "guest": "Al", "share": 0.5, "nitrogen": 0.2}, "what": "one periodic stack of amorphous Al₀.₅B₀.₅O₁.₀₉N₀.₂₇ and GaN(0001), with two interfaces", "formula": "Al30Ga120B30H18N138O72", "method": "Quenched from the melt with the learned potential PET-MAD, and partly relaxed in r²SCAN with the channel's inner planes held. The barriers use this stack's line-up, HSE06 edges for the channel, and dielectric-dependent PBE0 edges for the vibrating glass. The channel is two mirrored halves, whose backs are capped with hydrogen and face each other across a gap.", "check_against_measurements": {"summary": "Barriers for holes were compared with 18 photoemission values from three groups, mostly of simple oxides on GaN. A change of insulator within one group's values was 0.63 eV off, against 1.03 eV for predicting no change, but among the metal oxides alone it was hardly better than predicting no change. Barriers for electrons failed the same check (1.6 eV off, no better than no change), and oxynitrides, the interface's own dipole and the other properties are unchecked.", "properties": {"barrier for holes": {"bar": "missed, with an error in a change of 0.63 eV, where 0.5 was allowed and predicting no change gives 1.03", "least_change_taken_as_resolved": "0.65 eV"}}, "failed": {"barrier for electrons": "an error in a change of 1.63 eV, against a bar of 0.50 and 1.60 for predicting no change"}}, "known_limit": "Against 12 measured cases on GaN and SiC, ten of this method's conduction edges were within about 0.8 eV, as often high as low. MgO's was about 3 eV too low, and that of an oxide of Al and Ti 1.5 eV too high. So a change in the barrier for electrons between insulators was no better than predicting none.", "caveats": ["By our own rule, a cell is partly crystallised if its cations' strongest Bragg peak is over half a perfect crystal's. Glassy ones have 0.15 to 0.4 of it, and some lie between.", "The hybrid's gaps of these glasses can miss those of real films by about 2 eV either way. Silica's is 9.9 eV against a measured 8.9 (Afanas'ev and Stesmans, 2000), and MgO's barriers on GaN are 2.3 eV for holes and 0.1 for electrons, against a measured 1.2 and 2.8 (Supardan and colleagues, 2019)."], "against_photoemission": "This very pair wasn't compared. In the check's Al₂O₃ on GaN, the insulator's conduction edge over the channel's valence edge is 0.13 eV above the median of 3 series of measurements (whose values span 0.8 eV), and the barrier for holes is within 0.1 eV of the median of 2 series of measurements (whose values span 0.8 eV). In the check's Al₀.₆₄Ti₀.₃₆O₁.₆₈ on GaN, the insulator's conduction edge over the channel's valence edge is 1.55 eV above one group's measured value, and the barrier for holes is 0.66 eV above one group's measured value. Nitrogen moves the valence edge, and this design may miss by another amount.", "quench_ps": 13.8, "partly_crystallised": false, "strongest_bragg_peak_of_the_cations": 0.162, "barriers_ev": {"electrons": 3.464, "holes": 0.337}, "r2scan_gap_at_one_k_point_ev": 1.074, "largest_force_left_ev_angstrom": 0.232, "structure_from_learned_potential": {"lattice_angstrom": [[9.567, 5.524, 0.0], [-9.567, 5.524, 0.0], [0.0, 0.0, 47.595]], "sites_fractional": [["Ga", 0.9962, 0.5062, 0.5923], ["Ga", 0.1678, 0.8364, 0.5901], ["Ga", 0.9989, 0.9976, 0.5852], ["Ga", 0.1671, 0.3376, 0.5818], ["Ga", 0.3314, 0.6731, 0.589], ["Ga", 0.3322, 0.1651, 0.5867], ["Ga", 0.4947, 0.4944, 0.59], ["Ga", 0.6583, 0.8219, 0.5889], ["Ga", 0.5026, 0.9991, 0.5891], ["Ga", 0.663, 0.3287, 0.589], ["Ga", 0.826, 0.6675, 0.5882], ["Ga", 0.8396, 0.159, 0.5892], ["N", 0.1612, 0.6676, 0.5768], ["N", 0.3346, 0.999, 0.5757], ["N", 0.1654, 0.169, 0.5741], ["N", 0.3333, 0.5043, 0.5754], ["N", 0.5011, 0.8355, 0.5746], ["N", 0.4994, 0.3294, 0.5753], ["N", 0.6591, 0.6567, 0.5744], ["N", 0.8279, 0.9897, 0.575], ["N", 0.6752, 0.1681, 0.5767], ["N", 0.8282, 0.499, 0.5773], ["N", 0.9986, 0.8298, 0.5756], ["N", 0.9982, 0.3378, 0.5773], ["Ga", 0.1661, 0.6669, 0.5354], ["Ga", 0.3338, 0.9989, 0.5346], ["Ga", 0.1669, 0.1662, 0.533], ["Ga", 0.3359, 0.5029, 0.534], ["Ga", 0.5007, 0.834, 0.5345], ["Ga", 0.5007, 0.3337, 0.5345], ["Ga", 0.6658, 0.6656, 0.5343], ["Ga", 0.8313, 0.998, 0.5342], ["Ga", 0.6674, 0.1667, 0.5351], ["Ga", 0.8327, 0.4998, 0.5353], ["Ga", 0.0001, 0.8318, 0.5344], ["Ga", 0.9977, 0.3344, 0.5345], ["N", 0.0, 0.5, 0.5215], ["N", 0.1667, 0.8333, 0.5215], ["N", 0.0, 0.0, 0.5215], ["N", 0.1667, 0.3333, 0.5215], ["N", 0.3333, 0.6667, 0.5215], ["N", 0.3333, 0.1667, 0.5215], ["N", 0.5, 0.5, 0.5215], ["N", 0.6667, 0.8333, 0.5215], ["N", 0.5, 0.0, 0.5215], ["N", 0.6667, 0.3333, 0.5215], ["N", 0.8333, 0.6667, 0.5215], ["N", 0.8333, 0.1667, 0.5215], ["Ga", 0.0, 0.5, 0.4804], ["Ga", 0.1667, 0.8333, 0.4804], ["Ga", 0.0, 0.0, 0.4804], ["Ga", 0.1667, 0.3333, 0.4804], ["Ga", 0.3333, 0.6667, 0.4804], ["Ga", 0.3333, 0.1667, 0.4804], ["Ga", 0.5, 0.5, 0.4804], ["Ga", 0.6667, 0.8333, 0.4804], ["Ga", 0.5, 0.0, 0.4804], ["Ga", 0.6667, 0.3333, 0.4804], ["Ga", 0.8333, 0.6667, 0.4804], ["Ga", 0.8333, 0.1667, 0.4804], ["N", 0.1667, 0.6667, 0.4669], ["N", 0.3333, 1.0, 0.4669], ["N", 0.1667, 0.1667, 0.4669], ["N", 0.3333, 0.5, 0.4669], ["N", 0.5, 0.8333, 0.4669], ["N", 0.5, 0.3333, 0.4669], ["N", 0.6667, 0.6667, 0.4669], ["N", 0.8333, 1.0, 0.4669], ["N", 0.6667, 0.1667, 0.4669], ["N", 0.8333, 0.5, 0.4669], ["N", 0.0, 0.8333, 0.4669], ["N", 1.0, 0.3333, 0.4669], ["Ga", 0.1667, 0.6667, 0.4258], ["Ga", 0.3333, 1.0, 0.4258], ["Ga", 0.1667, 0.1667, 0.4258], ["Ga", 0.3333, 0.5, 0.4258], ["Ga", 0.5, 0.8333, 0.4258], ["Ga", 0.5, 0.3333, 0.4258], ["Ga", 0.6667, 0.6667, 0.4258], ["Ga", 0.8333, 1.0, 0.4258], ["Ga", 0.6667, 0.1667, 0.4258], ["Ga", 0.8333, 0.5, 0.4258], ["Ga", 0.0, 0.8333, 0.4258], ["Ga", 1.0, 0.3333, 0.4258], ["N", 0.0, 0.5, 0.4124], ["N", 0.1667, 0.8333, 0.4124], ["N", 0.0, 0.0, 0.4124], ["N", 0.1667, 0.3333, 0.4124], ["N", 0.3333, 0.6667, 0.4124], ["N", 0.3333, 0.1667, 0.4124], ["N", 0.5, 0.5, 0.4124], ["N", 0.6667, 0.8333, 0.4124], ["N", 0.5, 0.0, 0.4124], ["N", 0.6667, 0.3333, 0.4124], ["N", 0.8333, 0.6667, 0.4124], ["N", 0.8333, 0.1667, 0.4124], ["Ga", 0.0, 0.5, 0.3712], ["Ga", 0.1667, 0.8333, 0.3712], ["Ga", 0.0, 0.0, 0.3712], ["Ga", 0.1667, 0.3333, 0.3712], ["Ga", 0.3333, 0.6667, 0.3712], ["Ga", 0.3333, 0.1667, 0.3712], ["Ga", 0.5, 0.5, 0.3712], ["Ga", 0.6667, 0.8333, 0.3712], ["Ga", 0.5, 0.0, 0.3712], ["Ga", 0.6667, 0.3333, 0.3712], ["Ga", 0.8333, 0.6667, 0.3712], ["Ga", 0.8333, 0.1667, 0.3712], ["N", 0.1667, 0.6667, 0.3578], ["N", 0.3333, 1.0, 0.3578], ["N", 0.1667, 0.1667, 0.3578], ["N", 0.3333, 0.5, 0.3578], ["N", 0.5, 0.8333, 0.3578], ["N", 0.5, 0.3333, 0.3578], ["N", 0.6667, 0.6667, 0.3578], ["N", 0.8333, 1.0, 0.3578], ["N", 0.6667, 0.1667, 0.3578], ["N", 0.8333, 0.5, 0.3578], ["N", 0.0, 0.8333, 0.3578], ["N", 1.0, 0.3333, 0.3578], ["H", 0.3333, 1.0, 0.3364], ["H", 0.1667, 0.1667, 0.3364], ["H", 0.3333, 0.5, 0.3364], ["H", 0.5, 0.8333, 0.3364], ["H", 0.6667, 0.6667, 0.3364], ["H", 0.6667, 0.1667, 0.3364], ["H", 0.8333, 0.5, 0.3364], ["H", 0.0, 0.8333, 0.3364], ["H", 1.0, 0.3333, 0.3364], ["Ga", 0.0018, 0.5037, 0.9976], ["Ga", 0.1726, 0.834, 0.9981], ["Ga", 0.0077, 0.0007, 0.003], ["Ga", 0.1687, 0.334, 0.0017], ["Ga", 0.3282, 0.6634, 0.0016], ["Ga", 0.341, 0.1695, 0.0005], ["Ga", 0.4996, 0.4975, 0.9993], ["Ga", 0.661, 0.8287, 0.9984], ["Ga", 0.5053, 0.0069, 0.0008], ["Ga", 0.6714, 0.345, 0.0012], ["Ga", 0.8408, 0.6788, 0.9999], ["Ga", 0.8372, 0.1711, 0.9998], ["N", 0.1641, 0.6649, 0.0141], ["N", 0.3379, 0.0019, 0.0141], ["N", 0.1718, 0.1688, 0.0144], ["N", 0.3356, 0.4993, 0.014], ["N", 0.5001, 0.8353, 0.0126], ["N", 0.5026, 0.3365, 0.0146], ["N", 0.6657, 0.667, 0.0123], ["N", 0.8321, 0.9978, 0.0111], ["N", 0.6728, 0.1745, 0.0132], ["N", 0.8397, 0.5103, 0.013], ["N", 0.0088, 0.8363, 0.0147], ["N", 0.0014, 0.336, 0.0134], ["Ga", 0.1655, 0.6665, 0.0544], ["Ga", 0.333, 0.9995, 0.0545], ["Ga", 0.1682, 0.1672, 0.0551], ["Ga", 0.3341, 0.4998, 0.0548], ["Ga", 0.4999, 0.8336, 0.0543], ["Ga", 0.5, 0.3337, 0.0549], ["Ga", 0.6663, 0.6663, 0.054], ["Ga", 0.8325, 0.9995, 0.054], ["Ga", 0.6674, 0.1679, 0.0545], ["Ga", 0.8353, 0.502, 0.0542], ["Ga", 0.0019, 0.8329, 0.055], ["Ga", 0.0002, 0.3346, 0.0544], ["N", 0.0, 0.5, 0.068], ["N", 0.1667, 0.8333, 0.068], ["N", 0.0, 0.0, 0.068], ["N", 0.1667, 0.3333, 0.068], ["N", 0.3333, 0.6667, 0.068], ["N", 0.3333, 0.1667, 0.068], ["N", 0.5, 0.5, 0.068], ["N", 0.6667, 0.8333, 0.068], ["N", 0.5, 0.0, 0.068], ["N", 0.6667, 0.3333, 0.068], ["N", 0.8333, 0.6667, 0.068], ["N", 0.8333, 0.1667, 0.068], ["Ga", 0.0, 0.5, 0.1091], ["Ga", 0.1667, 0.8333, 0.1091], ["Ga", 0.0, 0.0, 0.1091], ["Ga", 0.1667, 0.3333, 0.1091], ["Ga", 0.3333, 0.6667, 0.1091], ["Ga", 0.3333, 0.1667, 0.1091], ["Ga", 0.5, 0.5, 0.1091], ["Ga", 0.6667, 0.8333, 0.1091], ["Ga", 0.5, 0.0, 0.1091], ["Ga", 0.6667, 0.3333, 0.1091], ["Ga", 0.8333, 0.6667, 0.1091], ["Ga", 0.8333, 0.1667, 0.1091], ["N", 0.1667, 0.6667, 0.1226], ["N", 0.3333, 1.0, 0.1226], ["N", 0.1667, 0.1667, 0.1226], ["N", 0.3333, 0.5, 0.1226], ["N", 0.5, 0.8333, 0.1226], ["N", 0.5, 0.3333, 0.1226], ["N", 0.6667, 0.6667, 0.1226], ["N", 0.8333, 1.0, 0.1226], ["N", 0.6667, 0.1667, 0.1226], ["N", 0.8333, 0.5, 0.1226], ["N", 0.0, 0.8333, 0.1226], ["N", 1.0, 0.3333, 0.1226], ["Ga", 0.1667, 0.6667, 0.1637], ["Ga", 0.3333, 1.0, 0.1637], ["Ga", 0.1667, 0.1667, 0.1637], ["Ga", 0.3333, 0.5, 0.1637], ["Ga", 0.5, 0.8333, 0.1637], ["Ga", 0.5, 0.3333, 0.1637], ["Ga", 0.6667, 0.6667, 0.1637], ["Ga", 0.8333, 1.0, 0.1637], ["Ga", 0.6667, 0.1667, 0.1637], ["Ga", 0.8333, 0.5, 0.1637], ["Ga", 0.0, 0.8333, 0.1637], ["Ga", 1.0, 0.3333, 0.1637], ["N", 0.0, 0.5, 0.1772], ["N", 0.1667, 0.8333, 0.1772], ["N", 0.0, 0.0, 0.1772], ["N", 0.1667, 0.3333, 0.1772], ["N", 0.3333, 0.6667, 0.1772], ["N", 0.3333, 0.1667, 0.1772], ["N", 0.5, 0.5, 0.1772], ["N", 0.6667, 0.8333, 0.1772], ["N", 0.5, 0.0, 0.1772], ["N", 0.6667, 0.3333, 0.1772], ["N", 0.8333, 0.6667, 0.1772], ["N", 0.8333, 0.1667, 0.1772], ["Ga", 0.0, 0.5, 0.2183], ["Ga", 0.1667, 0.8333, 0.2183], ["Ga", 0.0, 0.0, 0.2183], ["Ga", 0.1667, 0.3333, 0.2183], ["Ga", 0.3333, 0.6667, 0.2183], ["Ga", 0.3333, 0.1667, 0.2183], ["Ga", 0.5, 0.5, 0.2183], ["Ga", 0.6667, 0.8333, 0.2183], ["Ga", 0.5, 0.0, 0.2183], ["Ga", 0.6667, 0.3333, 0.2183], ["Ga", 0.8333, 0.6667, 0.2183], ["Ga", 0.8333, 0.1667, 0.2183], ["N", 0.1667, 0.6667, 0.2317], ["N", 0.3333, 1.0, 0.2317], ["N", 0.1667, 0.1667, 0.2317], ["N", 0.3333, 0.5, 0.2317], ["N", 0.5, 0.8333, 0.2317], ["N", 0.5, 0.3333, 0.2317], ["N", 0.6667, 0.6667, 0.2317], ["N", 0.8333, 1.0, 0.2317], ["N", 0.6667, 0.1667, 0.2317], ["N", 0.8333, 0.5, 0.2317], ["N", 0.0, 0.8333, 0.2317], ["N", 1.0, 0.3333, 0.2317], ["H", 0.3333, 1.0, 0.2532], ["H", 0.1667, 0.1667, 0.2532], ["H", 0.3333, 0.5, 0.2532], ["H", 0.5, 0.8333, 0.2532], ["H", 0.6667, 0.6667, 0.2532], ["H", 0.6667, 0.1667, 0.2532], ["H", 0.8333, 0.5, 0.2532], ["H", 0.0, 0.8333, 0.2532], ["H", 1.0, 0.3333, 0.2532], ["B", 0.1177, 0.3804, 0.8878], ["O", 0.1145, 0.2652, 0.8743], ["O", 0.7999, 0.4953, 0.7583], ["Al", 0.8826, 0.6055, 0.6523], ["Al", 0.4057, 0.8875, 0.7655], ["N", 0.6298, 0.7602, 0.6264], ["Al", 0.8738, 0.1867, 0.6718], ["Al", 0.4652, 0.2959, 0.7082], ["N", 0.4486, 0.6864, 0.6672], ["Al", 0.9369, 0.9381, 0.7427], ["O", 0.0977, 0.2426, 0.7132], ["B", 0.7559, 0.4753, 0.8346], ["O", 0.9173, 0.7393, 0.799], ["O", 0.7089, 0.7046, 0.6705], ["Al", 0.4728, 0.6834, 0.8054], ["B", 0.3363, 0.7027, 0.6562], ["N", 0.9781, 0.5288, 0.6317], ["O", 0.4936, 0.381, 0.9168], ["Al", 0.1779, 0.3864, 0.6881], ["O", 0.0984, 0.6687, 0.9068], ["O", 0.1725, 0.0139, 0.6651], ["O", 0.1912, 0.5096, 0.8764], ["N", 0.1223, 0.7247, 0.8113], ["Al", 0.3448, 0.9988, 0.9491], ["N", 0.5946, 0.2934, 0.7325], ["B", 0.1604, 0.6351, 0.799], ["N", 0.2056, 0.8323, 0.9598], ["O", 0.565, 0.7266, 0.8362], ["Al", 0.0128, 0.3334, 0.9471], ["B", 0.8774, 0.3261, 0.8275], ["B", 0.7129, 0.9033, 0.9365], ["O", 0.1724, 0.1765, 0.9144], ["O", 0.8091, 0.6814, 0.6282], ["O", 0.5279, 0.8306, 0.7787], ["Al", 0.4442, 0.7011, 0.9391], ["Al", 0.2963, 0.8172, 0.8267], ["O", 0.4789, 0.4732, 0.961], ["B", 0.7637, 0.0094, 0.7136], ["B", 0.1091, 0.1558, 0.8888], ["N", 0.219, 0.8714, 0.7078], ["O", 0.5367, 0.0303, 0.6269], ["B", 0.3428, 0.093, 0.8949], ["B", 0.0095, 0.4543, 0.6497], ["B", 0.9747, 0.2434, 0.7244], ["Al", 0.8226, 0.4442, 0.9393], ["Al", 0.1308, 0.1118, 0.6913], ["O", 0.0265, 0.0884, 0.8194], ["N", 0.1389, 0.9552, 0.8031], ["O", 0.2493, 0.5398, 0.7088], ["N", 0.9944, 0.3433, 0.7446], ["N", 0.3626, 0.1883, 0.7946], ["O", 0.9712, 0.0892, 0.6666], ["B", 0.0547, 0.8007, 0.8047], ["B", 0.1706, 0.0159, 0.6359], ["O", 0.3382, 0.7386, 0.9182], ["O", 0.4992, 0.2903, 0.6697], ["O", 0.7393, 0.4601, 0.666], ["Al", 0.6281, 0.7941, 0.7551], ["B", 0.9688, 0.0789, 0.6385], ["O", 0.0346, 0.0151, 0.6246], ["Al", 0.5961, 0.7469, 0.69], ["B", 0.4945, 0.7191, 0.6383], ["Al", 0.246, 0.6828, 0.8862], ["O", 0.4345, 0.5002, 0.8112], ["O", 0.9832, 0.7909, 0.8904], ["Al", 0.806, 0.6614, 0.7718], ["O", 0.572, 0.1761, 0.7766], ["Al", 0.0198, 0.7804, 0.7139], ["O", 0.8529, 0.7495, 0.9638], ["N", 0.0005, 0.4932, 0.957], ["O", 0.7249, 0.1803, 0.6577], ["O", 0.6223, 0.2805, 0.6297], ["B", 0.6592, 0.3919, 0.7552], ["Al", 0.9612, 0.4879, 0.7492], ["B", 0.9079, 0.8777, 0.953], ["O", 0.1518, 0.3071, 0.7986], ["O", 0.019, 0.0353, 0.7715], ["N", 0.4284, 0.0263, 0.739], ["O", 0.1348, 0.2899, 0.9631], ["N", 0.8484, 0.1528, 0.7097], ["N", 0.344, 0.1643, 0.9606], ["B", 0.7135, 0.7175, 0.6425], ["O", 0.0328, 0.9961, 0.9629], ["Al", 0.1333, 0.4014, 0.77], ["Al", 0.2206, 0.696, 0.7148], ["O", 0.3054, 0.7346, 0.747], ["B", 0.2869, 0.0355, 0.7994], ["B", 0.0324, 0.2136, 0.8153], ["O", 0.6804, 0.9275, 0.6931], ["Al", 0.6818, 0.1206, 0.9392], ["O", 0.9018, 0.1369, 0.6247], ["O", 0.899, 0.7607, 0.7419], ["O", 0.3052, 0.6305, 0.9637], ["B", 0.627, 0.1512, 0.6389], ["B", 0.3186, 0.0059, 0.7191], ["Al", 0.333, 0.3494, 0.7921], ["O", 0.6144, 0.8153, 0.9576], ["O", 0.3109, 0.1268, 0.7108], ["N", 0.3661, 0.7075, 0.6262], ["O", 0.8385, 0.9115, 0.9333], ["O", 0.361, 0.9559, 0.7994], ["O", 0.0851, 0.5299, 0.7801], ["O", 0.6731, 0.3914, 0.9635], ["O", 0.1693, 0.8855, 0.6283], ["O", 0.0482, 0.0229, 0.8775], ["O", 0.0237, 0.9598, 0.7114], ["Al", 0.5273, 0.2663, 0.9401], ["B", 0.4516, 0.3498, 0.8874], ["O", 0.8415, 0.1907, 0.9599], ["O", 0.3892, 0.212, 0.8789], ["B", 0.503, 0.2464, 0.7857], ["O", 0.0339, 0.6199, 0.7238], ["O", 0.4552, 0.4404, 0.6261], ["O", 0.0391, 0.3522, 0.9117], ["O", 0.6953, 0.5459, 0.8356], ["Al", 0.369, 0.2996, 0.6476], ["N", 0.0292, 0.3716, 0.6667], ["B", 0.6282, 0.3518, 0.6561], ["B", 0.9773, 0.6767, 0.9041], ["O", 0.238, 0.2829, 0.67], ["O", 0.6642, 0.6856, 0.7744], ["O", 0.3211, 0.8084, 0.8607], ["O", 0.9915, 0.7302, 0.6763], ["O", 0.3097, 0.446, 0.7615], ["O", 0.4863, 0.5953, 0.9194], ["O", 0.2237, 0.9687, 0.8902], ["O", 0.2399, 0.723, 0.6702], ["Al", 0.18, 0.1635, 0.9498], ["O", 0.7755, 0.9409, 0.7391], ["O", 0.5377, 0.6961, 0.7254], ["O", 0.4748, 0.4506, 0.87], ["O", 0.5753, 0.389, 0.7779], ["O", 0.8557, 0.5745, 0.9147], ["N", 0.813, 0.3986, 0.8317], ["O", 0.4243, 0.096, 0.9169], ["Al", 0.3829, 0.5316, 0.7291], ["Al", 0.1767, 0.6707, 0.943], ["B", 0.5336, 0.1613, 0.7475], ["B", 0.0842, 0.9271, 0.8861], ["B", 0.0564, 0.0255, 0.7981], ["O", 0.6751, 0.981, 0.9212], ["O", 0.5244, 0.0489, 0.9613], ["O", 0.2901, 0.146, 0.6251], ["O", 0.2988, 0.6691, 0.807], ["Al", 0.1739, 0.8469, 0.6686], ["N", 0.9371, 0.2554, 0.8215], ["Al", 0.5459, 0.564, 0.8424], ["O", 0.4273, 0.4259, 0.7109], ["O", 0.6943, 0.2717, 0.9243], ["B", 0.4892, 0.4926, 0.9332]]}, "structure_after_r2scan": {"lattice_angstrom": [[9.567, 5.524, 0.0], [-9.567, 5.524, 0.0], [0.0, 0.0, 47.595]], "sites_fractional": [["Ga", 0.9958, 0.5058, 0.5922], ["Ga", 0.1688, 0.8348, 0.5908], ["Ga", 0.002, 0.9972, 0.5862], ["Ga", 0.152, 0.322, 0.5869], ["Ga", 0.3292, 0.6672, 0.59], ["Ga", 0.3326, 0.1637, 0.5872], ["Ga", 0.4911, 0.4911, 0.5909], ["Ga", 0.6579, 0.8211, 0.5899], ["Ga", 0.5001, 0.9951, 0.5895], ["Ga", 0.6629, 0.3287, 0.5893], ["Ga", 0.8242, 0.6662, 0.589], ["Ga", 0.8469, 0.1666, 0.5884], ["N", 0.162, 0.6673, 0.5769], ["N", 0.3343, 0.9974, 0.5757], ["N", 0.1669, 0.1653, 0.5738], ["N", 0.3243, 0.4933, 0.5771], ["N", 0.5, 0.8321, 0.575], ["N", 0.4993, 0.3281, 0.5755], ["N", 0.6572, 0.6554, 0.5749], ["N", 0.8293, 0.991, 0.5762], ["N", 0.6745, 0.1668, 0.5772], ["N", 0.8273, 0.4991, 0.5775], ["N", 0.9981, 0.8277, 0.5761], ["N", 0.9975, 0.3429, 0.5751], ["Ga", 0.1661, 0.6667, 0.5357], ["Ga", 0.3335, 0.9989, 0.5349], ["Ga", 0.1674, 0.1673, 0.5335], ["Ga", 0.3329, 0.4999, 0.5356], ["Ga", 0.5003, 0.8334, 0.5349], ["Ga", 0.5004, 0.3336, 0.5348], ["Ga", 0.6653, 0.6651, 0.5347], ["Ga", 0.8315, 0.9979, 0.5348], ["Ga", 0.6677, 0.1667, 0.5355], ["Ga", 0.8328, 0.4999, 0.5357], ["Ga", 0.0001, 0.8316, 0.5349], ["Ga", 1.0, 0.3359, 0.5344], ["N", 0.0, 0.5, 0.5215], ["N", 0.1667, 0.8333, 0.5215], ["N", 0.0, 0.0, 0.5215], ["N", 0.1667, 0.3333, 0.5215], ["N", 0.3333, 0.6667, 0.5215], ["N", 0.3333, 0.1667, 0.5215], ["N", 0.5, 0.5, 0.5215], ["N", 0.6667, 0.8333, 0.5215], ["N", 0.5, 0.0, 0.5215], ["N", 0.6667, 0.3333, 0.5215], ["N", 0.8333, 0.6667, 0.5215], ["N", 0.8333, 0.1667, 0.5215], ["Ga", 0.0, 0.5, 0.4804], ["Ga", 0.1667, 0.8333, 0.4804], ["Ga", 0.0, 0.0, 0.4804], ["Ga", 0.1667, 0.3333, 0.4804], ["Ga", 0.3333, 0.6667, 0.4804], ["Ga", 0.3333, 0.1667, 0.4804], ["Ga", 0.5, 0.5, 0.4804], ["Ga", 0.6667, 0.8333, 0.4804], ["Ga", 0.5, 0.0, 0.4804], ["Ga", 0.6667, 0.3333, 0.4804], ["Ga", 0.8333, 0.6667, 0.4804], ["Ga", 0.8333, 0.1667, 0.4804], ["N", 0.1667, 0.6667, 0.4669], ["N", 0.3333, 1.0, 0.4669], ["N", 0.1667, 0.1667, 0.4669], ["N", 0.3333, 0.5, 0.4669], ["N", 0.5, 0.8333, 0.4669], ["N", 0.5, 0.3333, 0.4669], ["N", 0.6667, 0.6667, 0.4669], ["N", 0.8333, 1.0, 0.4669], ["N", 0.6667, 0.1667, 0.4669], ["N", 0.8333, 0.5, 0.4669], ["N", 0.0, 0.8333, 0.4669], ["N", 1.0, 0.3333, 0.4669], ["Ga", 0.1667, 0.6667, 0.4258], ["Ga", 0.3333, 1.0, 0.4258], ["Ga", 0.1667, 0.1667, 0.4258], ["Ga", 0.3333, 0.5, 0.4258], ["Ga", 0.5, 0.8333, 0.4258], ["Ga", 0.5, 0.3333, 0.4258], ["Ga", 0.6667, 0.6667, 0.4258], ["Ga", 0.8333, 1.0, 0.4258], ["Ga", 0.6667, 0.1667, 0.4258], ["Ga", 0.8333, 0.5, 0.4258], ["Ga", 0.0, 0.8333, 0.4258], ["Ga", 1.0, 0.3333, 0.4258], ["N", 0.0, 0.5, 0.4124], ["N", 0.1667, 0.8333, 0.4124], ["N", 0.0, 0.0, 0.4124], ["N", 0.1667, 0.3333, 0.4124], ["N", 0.3333, 0.6667, 0.4124], ["N", 0.3333, 0.1667, 0.4124], ["N", 0.5, 0.5, 0.4124], ["N", 0.6667, 0.8333, 0.4124], ["N", 0.5, 0.0, 0.4124], ["N", 0.6667, 0.3333, 0.4124], ["N", 0.8333, 0.6667, 0.4124], ["N", 0.8333, 0.1667, 0.4124], ["Ga", 0.0, 0.5, 0.3712], ["Ga", 0.1667, 0.8333, 0.3712], ["Ga", 0.0, 0.0, 0.3712], ["Ga", 0.1667, 0.3333, 0.3712], ["Ga", 0.3333, 0.6667, 0.3712], ["Ga", 0.3333, 0.1667, 0.3712], ["Ga", 0.5, 0.5, 0.3712], ["Ga", 0.6667, 0.8333, 0.3712], ["Ga", 0.5, 0.0, 0.3712], ["Ga", 0.6667, 0.3333, 0.3712], ["Ga", 0.8333, 0.6667, 0.3712], ["Ga", 0.8333, 0.1667, 0.3712], ["N", 0.1667, 0.6667, 0.3578], ["N", 0.3333, 1.0, 0.3578], ["N", 0.1667, 0.1667, 0.3578], ["N", 0.3333, 0.5, 0.3578], ["N", 0.5, 0.8333, 0.3578], ["N", 0.5, 0.3333, 0.3578], ["N", 0.6667, 0.6667, 0.3578], ["N", 0.8333, 1.0, 0.3578], ["N", 0.6667, 0.1667, 0.3578], ["N", 0.8333, 0.5, 0.3578], ["N", 0.0, 0.8333, 0.3578], ["N", 1.0, 0.3333, 0.3578], ["H", 0.3333, 1.0, 0.3364], ["H", 0.1667, 0.1667, 0.3364], ["H", 0.3333, 0.5, 0.3364], ["H", 0.5, 0.8333, 0.3364], ["H", 0.6667, 0.6667, 0.3364], ["H", 0.6667, 0.1667, 0.3364], ["H", 0.8333, 0.5, 0.3364], ["H", 0.0, 0.8333, 0.3364], ["H", 1.0, 0.3333, 0.3364], ["Ga", 0.0009, 0.5041, 0.9978], ["Ga", 0.1725, 0.8344, 0.9983], ["Ga", 0.007, 0.0012, 0.0029], ["Ga", 0.1676, 0.3347, 0.0018], ["Ga", 0.328, 0.664, 0.0016], ["Ga", 0.3399, 0.1699, 0.0004], ["Ga", 0.499, 0.498, 0.9994], ["Ga", 0.6603, 0.8291, 0.9984], ["Ga", 0.5046, 0.0075, 0.0007], ["Ga", 0.6705, 0.3455, 0.0012], ["Ga", 0.8394, 0.6797, 0.0], ["Ga", 0.8359, 0.1712, 0.9997], ["N", 0.1639, 0.6651, 0.0143], ["N", 0.3378, 0.0028, 0.0143], ["N", 0.171, 0.1695, 0.0144], ["N", 0.3349, 0.4996, 0.0141], ["N", 0.4998, 0.836, 0.0127], ["N", 0.5019, 0.3368, 0.0146], ["N", 0.6647, 0.6675, 0.0126], ["N", 0.8316, 0.9984, 0.0112], ["N", 0.6722, 0.1751, 0.0133], ["N", 0.8389, 0.5112, 0.013], ["N", 0.0081, 0.8371, 0.0148], ["N", 0.0002, 0.336, 0.0135], ["Ga", 0.1654, 0.6664, 0.0544], ["Ga", 0.3331, 0.9997, 0.0545], ["Ga", 0.1681, 0.1674, 0.055], ["Ga", 0.3339, 0.4998, 0.0547], ["Ga", 0.4998, 0.8338, 0.0542], ["Ga", 0.4999, 0.3336, 0.0549], ["Ga", 0.6661, 0.6664, 0.054], ["Ga", 0.8323, 0.9996, 0.0539], ["Ga", 0.6672, 0.168, 0.0544], ["Ga", 0.8352, 0.5022, 0.0541], ["Ga", 0.0018, 0.833, 0.0549], ["Ga", 0.0, 0.3346, 0.0543], ["N", 0.0, 0.5, 0.068], ["N", 0.1667, 0.8333, 0.068], ["N", 0.0, 0.0, 0.068], ["N", 0.1667, 0.3333, 0.068], ["N", 0.3333, 0.6667, 0.068], ["N", 0.3333, 0.1667, 0.068], ["N", 0.5, 0.5, 0.068], ["N", 0.6667, 0.8333, 0.068], ["N", 0.5, 0.0, 0.068], ["N", 0.6667, 0.3333, 0.068], ["N", 0.8333, 0.6667, 0.068], ["N", 0.8333, 0.1667, 0.068], ["Ga", 0.0, 0.5, 0.1091], ["Ga", 0.1667, 0.8333, 0.1091], ["Ga", 0.0, 0.0, 0.1091], ["Ga", 0.1667, 0.3333, 0.1091], ["Ga", 0.3333, 0.6667, 0.1091], ["Ga", 0.3333, 0.1667, 0.1091], ["Ga", 0.5, 0.5, 0.1091], ["Ga", 0.6667, 0.8333, 0.1091], ["Ga", 0.5, 0.0, 0.1091], ["Ga", 0.6667, 0.3333, 0.1091], ["Ga", 0.8333, 0.6667, 0.1091], ["Ga", 0.8333, 0.1667, 0.1091], ["N", 0.1667, 0.6667, 0.1226], ["N", 0.3333, 1.0, 0.1226], ["N", 0.1667, 0.1667, 0.1226], ["N", 0.3333, 0.5, 0.1226], ["N", 0.5, 0.8333, 0.1226], ["N", 0.5, 0.3333, 0.1226], ["N", 0.6667, 0.6667, 0.1226], ["N", 0.8333, 1.0, 0.1226], ["N", 0.6667, 0.1667, 0.1226], ["N", 0.8333, 0.5, 0.1226], ["N", 0.0, 0.8333, 0.1226], ["N", 1.0, 0.3333, 0.1226], ["Ga", 0.1667, 0.6667, 0.1637], ["Ga", 0.3333, 1.0, 0.1637], ["Ga", 0.1667, 0.1667, 0.1637], ["Ga", 0.3333, 0.5, 0.1637], ["Ga", 0.5, 0.8333, 0.1637], ["Ga", 0.5, 0.3333, 0.1637], ["Ga", 0.6667, 0.6667, 0.1637], ["Ga", 0.8333, 1.0, 0.1637], ["Ga", 0.6667, 0.1667, 0.1637], ["Ga", 0.8333, 0.5, 0.1637], ["Ga", 0.0, 0.8333, 0.1637], ["Ga", 1.0, 0.3333, 0.1637], ["N", 0.0, 0.5, 0.1772], ["N", 0.1667, 0.8333, 0.1772], ["N", 0.0, 0.0, 0.1772], ["N", 0.1667, 0.3333, 0.1772], ["N", 0.3333, 0.6667, 0.1772], ["N", 0.3333, 0.1667, 0.1772], ["N", 0.5, 0.5, 0.1772], ["N", 0.6667, 0.8333, 0.1772], ["N", 0.5, 0.0, 0.1772], ["N", 0.6667, 0.3333, 0.1772], ["N", 0.8333, 0.6667, 0.1772], ["N", 0.8333, 0.1667, 0.1772], ["Ga", 0.0, 0.5, 0.2183], ["Ga", 0.1667, 0.8333, 0.2183], ["Ga", 0.0, 0.0, 0.2183], ["Ga", 0.1667, 0.3333, 0.2183], ["Ga", 0.3333, 0.6667, 0.2183], ["Ga", 0.3333, 0.1667, 0.2183], ["Ga", 0.5, 0.5, 0.2183], ["Ga", 0.6667, 0.8333, 0.2183], ["Ga", 0.5, 0.0, 0.2183], ["Ga", 0.6667, 0.3333, 0.2183], ["Ga", 0.8333, 0.6667, 0.2183], ["Ga", 0.8333, 0.1667, 0.2183], ["N", 0.1667, 0.6667, 0.2317], ["N", 0.3333, 1.0, 0.2317], ["N", 0.1667, 0.1667, 0.2317], ["N", 0.3333, 0.5, 0.2317], ["N", 0.5, 0.8333, 0.2317], ["N", 0.5, 0.3333, 0.2317], ["N", 0.6667, 0.6667, 0.2317], ["N", 0.8333, 1.0, 0.2317], ["N", 0.6667, 0.1667, 0.2317], ["N", 0.8333, 0.5, 0.2317], ["N", 0.0, 0.8333, 0.2317], ["N", 1.0, 0.3333, 0.2317], ["H", 0.3333, 1.0, 0.2532], ["H", 0.1667, 0.1667, 0.2532], ["H", 0.3333, 0.5, 0.2532], ["H", 0.5, 0.8333, 0.2532], ["H", 0.6667, 0.6667, 0.2532], ["H", 0.6667, 0.1667, 0.2532], ["H", 0.8333, 0.5, 0.2532], ["H", 0.0, 0.8333, 0.2532], ["H", 1.0, 0.3333, 0.2532], ["B", 0.1113, 0.3817, 0.8875], ["O", 0.1118, 0.2686, 0.8741], ["O", 0.8045, 0.4909, 0.7592], ["Al", 0.8855, 0.6036, 0.6529], ["Al", 0.4078, 0.8809, 0.7662], ["N", 0.6329, 0.7619, 0.6275], ["Al", 0.8769, 0.1883, 0.6727], ["Al", 0.4757, 0.293, 0.7094], ["N", 0.4489, 0.6788, 0.6676], ["Al", 0.939, 0.9337, 0.7425], ["O", 0.0977, 0.2342, 0.7134], ["B", 0.7469, 0.4587, 0.8341], ["O", 0.9174, 0.7323, 0.7995], ["O", 0.7108, 0.7054, 0.6715], ["Al", 0.47, 0.6782, 0.8065], ["B", 0.3371, 0.6967, 0.6569], ["N", 0.9793, 0.5253, 0.6319], ["O", 0.4914, 0.3816, 0.9173], ["Al", 0.1799, 0.3803, 0.689], ["O", 0.0947, 0.6718, 0.9072], ["O", 0.1818, 0.0124, 0.6661], ["O", 0.1843, 0.5121, 0.8769], ["N", 0.1192, 0.7159, 0.8137], ["Al", 0.3425, 0.9991, 0.9488], ["N", 0.6022, 0.288, 0.7335], ["B", 0.1577, 0.6281, 0.8006], ["N", 0.2054, 0.833, 0.9602], ["O", 0.5642, 0.7223, 0.8369], ["Al", 0.0098, 0.3326, 0.9468], ["B", 0.8624, 0.3047, 0.8261], ["B", 0.7091, 0.9042, 0.9366], ["O", 0.1683, 0.1818, 0.9145], ["O", 0.8089, 0.6779, 0.6291], ["O", 0.5283, 0.8224, 0.7794], ["Al", 0.4412, 0.7019, 0.9389], ["Al", 0.2962, 0.8139, 0.8272], ["O", 0.4766, 0.4732, 0.9615], ["B", 0.7618, 0.0056, 0.7139], ["B", 0.1071, 0.1598, 0.8886], ["N", 0.2232, 0.8666, 0.7087], ["O", 0.5268, 0.0298, 0.6273], ["B", 0.341, 0.0947, 0.8952], ["B", 0.013, 0.4523, 0.6501], ["B", 0.9754, 0.2381, 0.725], ["Al", 0.8207, 0.4449, 0.9391], ["Al", 0.1576, 0.1121, 0.6951], ["O", 0.025, 0.0784, 0.8195], ["N", 0.1393, 0.9478, 0.8035], ["O", 0.2529, 0.5326, 0.7098], ["N", 0.9958, 0.3372, 0.7452], ["N", 0.3632, 0.1829, 0.7955], ["O", 0.9497, 0.0846, 0.6616], ["B", 0.0542, 0.7932, 0.8055], ["B", 0.1787, 0.0129, 0.6368], ["O", 0.3331, 0.7369, 0.9183], ["O", 0.5044, 0.2865, 0.6706], ["O", 0.7443, 0.4563, 0.6673], ["Al", 0.6304, 0.7888, 0.7556], ["B", 0.9985, 0.1003, 0.6359], ["O", 0.0461, 0.0113, 0.6253], ["Al", 0.5951, 0.7447, 0.691], ["B", 0.4965, 0.7178, 0.6391], ["Al", 0.2414, 0.6856, 0.8861], ["O", 0.4351, 0.4952, 0.8116], ["O", 0.9787, 0.7949, 0.8916], ["Al", 0.8098, 0.6569, 0.7719], ["O", 0.5703, 0.1675, 0.7775], ["Al", 0.0243, 0.775, 0.7145], ["O", 0.8499, 0.7534, 0.9644], ["N", 0.9984, 0.4929, 0.9573], ["O", 0.7508, 0.1712, 0.6486], ["O", 0.6305, 0.2817, 0.6304], ["B", 0.6647, 0.3869, 0.7563], ["Al", 0.9653, 0.4838, 0.7501], ["B", 0.9057, 0.881, 0.9532], ["O", 0.1504, 0.3004, 0.7999], ["O", 0.021, 0.029, 0.7714], ["N", 0.4362, 0.0193, 0.7392], ["O", 0.1315, 0.2902, 0.9634], ["N", 0.8473, 0.1496, 0.7102], ["N", 0.3416, 0.1645, 0.9606], ["B", 0.716, 0.7181, 0.6436], ["O", 0.0318, 0.9984, 0.9631], ["Al", 0.1331, 0.3947, 0.7712], ["Al", 0.2237, 0.6896, 0.7155], ["O", 0.3041, 0.7281, 0.7481], ["B", 0.2868, 0.0291, 0.7997], ["B", 0.0269, 0.202, 0.8151], ["O", 0.6698, 0.9246, 0.6943], ["Al", 0.6793, 0.121, 0.9386], ["O", 0.9984, 0.1937, 0.6161], ["O", 0.904, 0.757, 0.742], ["O", 0.3039, 0.6313, 0.9639], ["B", 0.634, 0.1494, 0.6364], ["B", 0.3261, 0.9987, 0.72], ["Al", 0.331, 0.3416, 0.7933], ["O", 0.6116, 0.8167, 0.958], ["O", 0.3191, 0.1244, 0.7123], ["N", 0.3686, 0.7084, 0.6269], ["O", 0.8366, 0.9166, 0.9339], ["O", 0.3601, 0.948, 0.7995], ["O", 0.0847, 0.5235, 0.7813], ["O", 0.6715, 0.3914, 0.9637], ["O", 0.1764, 0.8824, 0.6291], ["O", 0.0464, 0.0264, 0.8778], ["O", 0.0301, 0.9579, 0.7115], ["Al", 0.5264, 0.2672, 0.9398], ["B", 0.4497, 0.3516, 0.8876], ["O", 0.8378, 0.1901, 0.9599], ["O", 0.3847, 0.213, 0.8795], ["B", 0.5036, 0.2402, 0.7863], ["O", 0.0373, 0.6145, 0.7243], ["O", 0.4624, 0.4377, 0.6272], ["O", 0.0315, 0.3502, 0.9115], ["O", 0.694, 0.5368, 0.8365], ["Al", 0.3738, 0.2964, 0.6486], ["N", 0.0332, 0.3726, 0.6679], ["B", 0.6326, 0.3504, 0.6568], ["B", 0.9737, 0.6802, 0.9047], ["O", 0.2395, 0.2748, 0.6708], ["O", 0.6678, 0.6796, 0.7741], ["O", 0.3206, 0.8152, 0.8617], ["O", 0.9957, 0.7272, 0.6768], ["O", 0.3085, 0.4372, 0.7623], ["O", 0.4865, 0.5972, 0.92], ["O", 0.2192, 0.971, 0.8922], ["O", 0.2411, 0.7155, 0.6715], ["Al", 0.1782, 0.1654, 0.9494], ["O", 0.7772, 0.9355, 0.7388], ["O", 0.5383, 0.6892, 0.7261], ["O", 0.4738, 0.4538, 0.8708], ["O", 0.5794, 0.3824, 0.7786], ["O", 0.8532, 0.5783, 0.9159], ["N", 0.7952, 0.3746, 0.831], ["O", 0.4248, 0.098, 0.917], ["Al", 0.3855, 0.5235, 0.7301], ["Al", 0.1743, 0.6717, 0.9428], ["B", 0.5391, 0.1549, 0.7482], ["B", 0.0808, 0.9304, 0.8867], ["B", 0.0569, 0.0175, 0.7981], ["O", 0.6679, 0.9785, 0.9211], ["O", 0.5233, 0.0511, 0.9615], ["O", 0.2985, 0.1447, 0.6258], ["O", 0.298, 0.6645, 0.8085], ["Al", 0.179, 0.8424, 0.6694], ["N", 0.9266, 0.2375, 0.8206], ["Al", 0.5488, 0.5612, 0.8422], ["O", 0.4309, 0.4179, 0.7122], ["O", 0.6931, 0.2733, 0.9243], ["B", 0.488, 0.4934, 0.9335]]}, "definitions": "The barrier for holes is the channel's valence edge less the insulator's, and that for electrons is the insulator's conduction edge less the channel's. By our own rule, the glass's valence edge passes over one filled level for every 20 anions, which in oxides usually puts it 0.2 to 0.7 eV under the highest, and with nitrogen can put it further. Its conduction edge passes over up to as many empty levels that are spread over fewer than ten atoms.", "run_times": ["r²SCAN and HSE06 on the channel's crystal (4 atoms): 11 s on 16 vCPUs (Intel Xeon).", "melt, quench and vibrations of the glass with PET-MAD, 6 runs (132 atoms): 3,272 to 4,086 s each on 4 vCPUs (AMD EPYC).", "r²SCAN relaxation of the glass in the DFT code, 6 runs (132 atoms): 160 to 416 s each on 16 vCPUs (AMD EPYC, Intel Xeon).", "levels of the glass in the DFT code, once with HSE06 and twice with dielectric-dependent PBE0, 6 runs (132 atoms): 178 to 920 s each on 16 vCPUs (AMD EPYC, Intel Xeon).", "melt and quench of the insulator on the channel with PET-MAD, 10 runs (318 atoms): 920 to 4,682 s each on 16 vCPUs (AMD EPYC, Intel Xeon).", "r²SCAN relaxation of the stack in the DFT code, 10 runs (408 atoms): 345 to 1,339 s each on 16 vCPUs (AMD EPYC, Intel Xeon)."]}